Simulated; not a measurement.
{"formula": "MgCdSe2", "space_group": "P3m1", "property": "Pockels effect", "method": {"name": "r²SCAN perturbation theory for χ⁽²⁾, the Raman tensors and the Born charges, and r²SCAN+rVV10 finite displacements for the vibrations at Γ, in a clamped cell at 0 K and at low optical frequency", "program": "The DFT code, with our own scripts for combining those by Veithen, Gonze and Ghosez's formula", "known_error": "In our tests on ten bulk crystals with gaps over 1.5 eV in r²SCAN, a main entry was typically 16% from the measured one and 0.6 to 1.3 times it, but three or four times off against films of AlN and GaN, and other entries were rougher."}, "notes": ["r is in Voigt's notation, with x along a and z along c. Symmetry gives the entries that aren't listed, and all change sign in the inverted crystal.", "Each largest value is over all polarisations of the light and directions of the field. The field's sense, which isn't given, is the one that makes r positive, and its parts' signs follow that.", "A field E changes the refractive index n by −n³rE/2.", "The remaining notes are on the crystal's structure and ground state.", "The gap in r²SCAN+rVV10 is typically 20 to 30% too narrow, by our tests."], "structure": {"cell": {"a": 4.262, "c": 6.922}, "sites": [["Mg", "1a", 0, 0, 0], ["Cd", "1b", "1/3", "2/3", 0.4932], ["Se", "1a", 0, 0, 0.6285], ["Se", "1b", "1/3", "2/3", 0.1111]], "relaxed_in": "r²SCAN+rVV10", "starting_structure": "a calculated one from the Open Quantum Materials Database"}, "values": {"largest_r_pm_per_V": 2.21, "largest_n3r_pm_per_V": 25.8, "largest_n3r_over_the_permittivity_along_the_field_pm_per_V": 3.28, "of_the_largest_r": {"light_polarised": "at θ = 73° from z and φ = 30° from x", "field": "at θ = 69° from z and φ = 30° from x", "electrons_part_pm_per_V": 1.43, "ions_part_pm_per_V": 0.78, "clamped_permittivity_along_the_field": 7.89, "vibrations_that_give_most": [{"frequency_cm-1": 172, "part_pm_per_V": 0.29, "kinetic_energy": "62% on Se and 38% on Cd"}, {"frequency_cm-1": 44, "part_pm_per_V": 0.24, "kinetic_energy": "61% on Se, 24% on Cd and 15% on Mg"}, {"frequency_cm-1": 273, "part_pm_per_V": 0.12, "kinetic_energy": "77% on Mg and 23% on Se"}]}, "r_pm_per_V": {"r22": 1.73, "r33": 1.28, "r13": -0.98, "r51": -0.87}, "electrons_parts_pm_per_V": {"r22": 1.11, "r33": 1.61, "r13": -0.63, "r51": -0.63}, "ions_parts_pm_per_V": {"r22": 0.62, "r33": -0.33, "r13": -0.35, "r51": -0.24}, "refractive_indices_for_light_polarised": {"across c": 2.271, "along c": 2.273}}, "ground_state": {"method": "r²SCAN+rVV10", "program": "dft", "energy_above_hull_meV_per_atom": 13, "magnetic_order": "none"}, "notes_on_the_results": {"notes": ["The electrons' response keeps r²SCAN's own gap, which is about 2.0 eV on its k-mesh, though a mesh can miss the band edges. The cell is clamped, as above its acoustic resonances, so the part that a piezoelectric strain adds is left out.", "The product n³r is largest for about the same light and field as r.", "The ratio of n³r to the clamped permittivity along the field is largest for about the same light and field as r."]}, "run_times": {"this_property": ["r²SCAN DFPT Raman tensors and χ⁽²⁾ with their ground state (4 atoms, 144 k-points, 486-point k-mesh for the density and further k-points of its own for the field's response): 76 s on 16 vCPUs (AMD EPYC).", "r²SCAN+rVV10 finite-difference Γ-point phonons with their ground state (4 atoms, 196 k-points): 18 s on 16 vCPUs (AMD EPYC).", "r²SCAN DFPT permittivity and Born charges with their ground state (4 atoms, 196 k-points, further k-points of its own for the field's response): 46 s on 4 vCPUs (AMD EPYC).", "Together these used 28 vCPU-minutes."]}}